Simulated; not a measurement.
{"formula": "Zr4Ta3", "space_group": "I4/mmm", "property": "electric field gradients and quadrupole couplings", "method": {"name": "r²SCAN", "program": "dft", "known_error": "In our tests on 74 crystals, 83 quadrupole couplings of various elements lay typically 10% from the measured ones, and within 25% four times in five, though small ones can be far off."}, "notes": ["The gradients are for atoms at rest. Vzz is the tensor's principal value of largest size. A coupling is the size of eQVzz/h, for the isotope's tabulated quadrupole moment Q (Stone, IAEA, INDC(NDS)-0833, 2021). A site's number counts its element's sites in the structure's order.", "Spin–orbit coupling is left out, which can move the gradients at and beside Ta. In our tests it moved some heavy elements' by next to nothing, and Bi's in Bi₂Se₃ by over half."], "caution": "Some of these results are doubtful; see the notes after them.", "structure": {"cell": {"a": 3.406, "c": 25.158}, "sites": [["Zr", "4e", 0, 0, 0.1494], ["Zr", "4e", 0, 0, 0.4328], ["Ta", "2a", 0, 0, 0], ["Ta", "4e", 0, 0, 0.2783]], "relaxed_in": "r²SCAN", "starting_structure": "a calculated one from the Alexandria database"}, "values": {"sites": {"Zr1": {"Vzz_1e21_V_per_m2": -4.46, "asymmetry": 0.0, "isotope": "91Zr", "quadrupole_coupling_size_MHz": 19.0, "highest_NQR_line_MHz": 5.7}, "Zr2": {"Vzz_1e21_V_per_m2": -0.18, "asymmetry": 0.0, "isotope": "91Zr", "quadrupole_coupling_size_MHz": 0.758, "highest_NQR_line_MHz": 0.227}, "Ta1": {"Vzz_1e21_V_per_m2": 16.2, "asymmetry": 0.0, "Vzz_axis": "along c", "isotope": "181Ta", "quadrupole_coupling_size_MHz": 1242, "highest_NQR_line_MHz": 266}, "Ta2": {"Vzz_1e21_V_per_m2": 14.0, "asymmetry": 0.0, "Vzz_axis": "along c", "isotope": "181Ta", "quadrupole_coupling_size_MHz": 1073, "highest_NQR_line_MHz": 230}}}, "ground_state": {"method": "r²SCAN", "program": "dft", "energy_above_hull_meV_per_atom": 141, "magnetic_order": "none"}, "notes_on_the_results": {"notes": ["By Löwdin's projections, Ta1's d orbitals hold 4.12 electrons, and dxy + dx²−y² − (dxz + dyz)/2 − dz² is 0.00, with z along the axis of Vzz; Ta2's d orbitals hold 4.14 electrons, and dxy + dx²−y² − (dxz + dyz)/2 − dz² is +0.05, with z along the axis of Vzz. These counts move charge from anions to cations, so they compare only between sites with like neighbours, and to about 0.03 electron. A positive imbalance makes Vzz more positive, but uneven p orbitals, which aren't counted, often outweigh it.", "At Zr1 and Zr2, a coarser mesh of k-points may change the gradient by up to a quarter, or by 0.04 × 10²¹ V/m² where it is small."]}, "run_times": {"this_property": ["r²SCAN single point with electric field gradients (7 atoms, 3,125 k-points): 19 s on 16 vCPUs (Intel Xeon).", "r²SCAN single point with electric field gradients (7 atoms, 1,323 k-points): 32 s on 4 vCPUs (Intel Xeon).", "r²SCAN single point (7 atoms, 675 k-points): 24 s on 4 vCPUs (Intel Xeon).", "Together these used 8.8 vCPU-minutes."]}}